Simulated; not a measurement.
{"formula": "RbAm2SbS8", "space_group": "Cm", "property": "electric field gradients and quadrupole couplings", "method": {"name": "r²SCAN+rVV10", "program": "dft", "known_error": "In our tests on 74 crystals, none a known magnet or with a U, 83 quadrupole couplings lay typically 10% from the measured ones, but small ones can be far off, and in four salts with nearly degenerate d orbitals Fe's Mössbauer splittings were mostly 1.6 to 3 times too large."}, "notes": ["The gradients are for atoms at rest. Vzz is the tensor's principal value of largest size. A coupling is the size of eQVzz/h, for the isotope's tabulated quadrupole moment Q (Stone, IAEA, INDC(NDS)-0833, 2021). A site's number counts its element's sites in the structure's order.", "Spin–orbit coupling is left out, which can move the gradients at and beside Am and Sb. In our tests it moved some heavy elements' by next to nothing, and Bi's in Bi₂Se₃ by over half.", "The gradients are those of the magnetic state, whose order, uneven filling of the orbitals or slight distortion can give a site a gradient or an asymmetry that the structure's symmetry forbids. Where it makes a site's atoms differ, the largest is given. An NQR line leaves out the hyperfine field of that order, which would split it.", "The remaining notes are on the crystal's structure and ground state.", "Nearly all the compounds of Am from which the hull is built are copies of like elements' compounds, so a missing competing phase is likelier than usual.", "A partly filled 5f shell has several states in r²SCAN, and a calculation can end in one that is up to 0.1 eV per atom above the lowest, with another gap and another ranking of the magnetic orders. In our tests against measurement, r²SCAN bound trivalent americium too weakly, by about 0.8 eV for each Am atom, and tetravalent by 0.4. So it can make americium divalent where it really isn't.", "The ground state's moments on americium are the spins alone, without the orbital moments that spin–orbit coupling brings. In trivalent americium, the usual kind, the orbital moment cancels the spin, so americium may really have no moment.", "r²SCAN puts the filled 5f levels of americium too high and the empty ones too low, which can close a gap, and then makes its magnetic order unreliable.", "r²SCAN+rVV10 can give a metal moments that are too large, or that the real one lacks, and can choose the wrong order."], "caution": "Some of these results are doubtful; see the notes after them.", "structure": {"cell": {"a": 7.959, "b": 11.249, "c": 7.137, "beta": 106.75}, "sites": [["Rb", "2a", 0, 0, 0], ["Am", "4b", 0.1281, 0.2502, 0.5418], ["Sb", "2a", 0.455, 0, 0.8394], ["S", "2a", 0.159, 0, 0.6127], ["S", "2a", 0.6369, 0, 0.6179], ["S", "4b", 0.3053, 0.3553, 0.2894], ["S", "4b", 0.3154, 0.1749, 0.2842], ["S", "4b", 0.4469, 0.2344, 0.8126]], "relaxed_in": "r²SCAN+rVV10", "starting_structure": "a guess, made by putting other elements into another crystal's structure, with its cell estimated from like compounds, by learned potentials and a fit to DFT's volumes"}, "values": {"sites": {"Rb": {"Vzz_1e21_V_per_m2": 2.59, "asymmetry": 0.6, "isotope": "87Rb", "quadrupole_coupling_size_MHz": 8.35, "highest_NQR_line_MHz": 4.42}, "Am": {"Vzz_1e21_V_per_m2": null}, "Sb": {"Vzz_1e21_V_per_m2": -17.9, "asymmetry": 0.69, "Vzz_axis": "at 48° to its shortest bond (to S)", "isotope": "121Sb", "quadrupole_coupling_size_MHz": 235, "highest_NQR_line_MHz": 65.4}, "S1": {"Vzz_1e21_V_per_m2": 11.2, "asymmetry": 0.1, "isotope": "33S", "quadrupole_coupling_size_MHz": 18.8, "highest_NQR_line_MHz": 9.43}, "S2": {"Vzz_1e21_V_per_m2": 11.7, "asymmetry": 0.1, "isotope": "33S", "quadrupole_coupling_size_MHz": 19.6, "highest_NQR_line_MHz": 9.8}, "S3": {"Vzz_1e21_V_per_m2": 21.7, "asymmetry": 0.09, "isotope": "33S", "quadrupole_coupling_size_MHz": 36.5, "highest_NQR_line_MHz": 18.3}, "S4": {"Vzz_1e21_V_per_m2": 19.4, "asymmetry": 0.03, "isotope": "33S", "quadrupole_coupling_size_MHz": 32.6, "highest_NQR_line_MHz": 16.3}, "S5": {"Vzz_1e21_V_per_m2": 7.34, "asymmetry": 0.09, "isotope": "33S", "quadrupole_coupling_size_MHz": 12.3, "highest_NQR_line_MHz": 6.17}}}, "ground_state": {"method": "r²SCAN+rVV10", "program": "dft", "energy_above_hull_meV_per_atom": 58, "magnetic_order": "ferromagnetic", "kind_of_order_is_decided_in_this_method": false}, "notes_on_the_results": {"notes": ["In 10²¹ V/m², Vzz comes out as −11.3 (asymmetry 0.91) at Am. That isn't given as a value, since the f shell may be partly filled, and this calculation can't be relied on for which of its orbitals are filled.", "By Löwdin's projections, Sb's p orbital along the axis of Vzz holds 0.94 electrons, and the two across it 0.74 each on average. These counts move charge from anions to cations, so they compare only between sites with like neighbours, and to about 0.03 electron. In our tests an imbalance of under 0.2 electron followed the gradient poorly.", "At Rb, S1, S2, S3, S4 and S5, a coarser mesh of k-points may change the gradient by up to a quarter, or by 0.04 × 10²¹ V/m² where it is small.", "Where the asymmetry is near 1, Vzz's sign and axis say little.", "The remaining notes are on the crystal's structure and ground state.", "One compound that might be among its lowest competing phases, Am₆Sb₆S₁₇ (structure by analogy, space group P2_12_12_1, with 116 atoms in its primitive cell), went uncalculated, so the energy above the hull may be too low.", "The magnetic order is undecided, since the lowest states are too close to rank with confidence."]}, "run_times": {"this_property": ["r²SCAN+rVV10 single point with electric field gradients, 2 runs (12 atoms, spin-polarised): 3.6 min (288 k-points) and 5.1 min (640 k-points) on 16 vCPUs (Intel Xeon).", "r²SCAN+rVV10 single point (12 atoms, 384 k-points, spin-polarised): 3.4 min on 16 vCPUs (Intel Xeon).", "Together these used 3.2 vCPU-hours."]}}